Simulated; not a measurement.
{"film": "amorphous In–Ga–Zn oxide (In:Ga:Zn = 2:1:2)", "defect": "one added H", "method": "Plane-wave PAW DFT in VASP 6.6.1, with the potentials In_d, Ga_d_GW, Zn, O and H, at 450 eV, in a periodic amorphous cell of about 72 metal atoms, made self-consistent at the one k-point (¼, ¼, ¼). Each run begins with a rough one in PBEsol, which in a charged cell gives a BRMIX warning, as it starts from neutral atoms. Every run is a single point at a structure that r²SCAN relaxed in our DFT code, in a cell that a learned potential had quenched. A defect's structure is a minimum from a search about one site. It needn't be the lowest there, nor its charge the stable one. The cell has one defect for about 100 O, and a uniform background cancels any charge. Its O are matched to the perfect film's by the least movement, which also names any vacant site, and a distance from the defect is from the nearest of that site and its H. The O K edge is the absorption of X-rays by one O's 1s electron, in the dipole approximation, as the mean of three polarisations. The cell is made self-consistent, without spin, with a whole 1s electron or half of one taken from that O and from the cell, in the meta-GGA r²SCAN or LAK. With that density held, the empty levels are found at four special k-points. A line's energy is its level, plus the cost in total energy of the whole hole in the same functional, plus one constant for each method, which puts crystalline ZnO's highest peak at 537.6 eV, the median of seven published spectra, which span 1.1 eV. Lines are Gaussians, 1 eV wide at half height, and there are no vibrations or excitations of a second electron. Everything is for 528 to 548 eV. The edge is where the cross-section first reaches 0.25 Mb, the mean energy is weighted by it, and a peak is a maximum that stands out by 3% of the highest. An initial-state shift is the depth of r²SCAN's 1s level with no hole, less the mean in the perfect cell. For that, the levels of the half of the atoms that lie furthest from the defect are aligned with the perfect cell's. The O is the hydroxyl's, or at a vacancy the one within 4 Å whose level the vacancy changes most, up or down. It's compared with the O at the same site of the perfect film. A film's spectrum would be the mean over all its O. The initial-state shifts aren't corrected for the charged defect's periodic images or background. In, Ga and Zn count as bonded to O within 2.65, 2.35 and 2.5 Å, and to H within 2.45, 2.2 and 2.25, and H to O within 1.3.", "film's_making": "The film is modelled by 7 cubic, periodic and stoichiometric cells of 161 atoms, with no surface and no hydrogen of their own. A learned potential cooled each from a melt, at 10 K/ps from 1,900 to 700 K, at no pressure. 1 more of this film's cells was dropped for beginning to crystallise. r²SCAN relaxed the cells to zero pressure, though a cube keeps a shear stress of about 1 GPa, and aged them: it put a vacancy (neutral, and +2) or a proton at each O, or a hydride beside each metal atom, relaxed, undid that and relaxed again, and kept any form that was over 0.04 eV lower with no O–O or metal–metal bond. A wider search can still find lower ones. A sputtered or ALD film isn't made so, and its structure may differ.", "known_errors": "At three sites in r²SCAN with a whole hole, a 3×3×3 mesh in place of the four k-points changed the cross-section by 1% on average, and moved the edge and peaks by at most 0.1 eV, though a faint peak can come or go. No larger cell was tried, and no second code has repeated a spectrum.", "lab_check": "Six measured peaks of crystalline β-Ga₂O₃, In₂O₃ and Mg(OH)₂ were compared with our nearest ones. On the scale that we had fixed beforehand, from the highest peaks of ZnO and MgO, r²SCAN's with a whole hole were 1.0 eV off on average, or 30% of the peaks' spacing, which misses our bar of 15%. That matched different peaks of MgO, so after seeing the spectra we set the scale here on ZnO alone. On it the miss is 0.5 eV (15%) with a whole hole in either functional, which is no fresh test. Half a hole does as well on the oxides, but gives no separate first peak in the hydroxide. The heights weren't checked, and we found no measured spectrum of a film like these or of a defect.", "series": "O K edges: added H atoms in amorphous In–Ga–Zn oxide (In:Ga:Zn = 2:1:2)", "cell": {"name": "cell 5, site 159", "atoms_with_no_defect": "In28 Ga14 Zn28 O91", "side_Å": 12.76, "film's_density_g/cm³": 6.03}, "charge": "+1", "hydrogen_is": "a hydroxyl", "atoms_within_4_Å_of_the_defect_or_described_below,_by_their_numbers_in_this_cell,_xyz_in_Å": "H 161: 0.00 0.00 0.00; O 110: 0.54 0.32 0.74; Zn 62: 2.09 -0.85 0.34; O 120: -1.22 2.00 0.07; Ga 36: -0.84 1.19 1.97; O 146: -1.26 -0.20 -2.10; Zn 64: 0.92 2.30 0.23; O 89: 1.87 -0.94 -1.54; In 1: -2.58 0.45 -0.56; O 106: -2.23 -0.01 1.53; Ga 29: 0.05 0.94 -2.70; O 142: -0.56 -2.70 -0.76; O 159: 1.07 2.21 -1.74; O 155: 1.51 -1.96 1.79; Zn 65: 0.01 -2.90 1.02; O 158: 0.67 2.55 2.22; In 16: 0.85 -2.57 -2.27; O 156: -0.13 0.37 3.70; O 95: 2.96 2.44 0.30; Zn 58: 0.71 -1.46 3.56", "about_this_form": ["A wider search in r²SCAN has since found a lower form at this site and charge."], "O": "atom 110", "is": "a hydroxyl's O", "neighbours_(and_how_many_O_each_metal_has)": "Zn at 1.99 Å (4 O), Ga at 2.05 Å (6 O), Zn at 2.08 Å (5 O); H at 0.969 Å", "from_the_defect_Å": 0.97, "in_the_perfect_film": "Ga at 1.91 Å (5 O), Zn at 1.97 Å (4 O), Zn at 2.01 Å (5 O), Zn at 2.06 Å (4 O)", "moved_from_there_Å": 0.8, "initial-state_shift_in_r²SCAN_eV": 0.46, "of_which_the_change_from_the_perfect_film_eV": 0.81, "absorption_in_the_perfect_film": {"cross-section_in_Mb_at_every_0.5_eV_from_528_eV": {"r²SCAN, whole hole": "0.00 0.00 0.00 0.00 0.00 0.02 0.05 0.10 0.15 0.23 0.41 0.73 1.03 1.11 1.04 0.95 0.87 0.75 0.69 0.64 0.59 0.60 0.65 0.69 0.71 0.67 0.63 0.55 0.45 0.41 0.43 0.48 0.53 0.52 0.47 0.40 0.34 0.32 0.31 0.30 0.33", "r²SCAN, half a hole": "0.00 0.00 0.00 0.01 0.02 0.05 0.09 0.12 0.15 0.25 0.41 0.60 0.85 1.06 1.07 1.10 1.06 0.93 0.82 0.70 0.66 0.70 0.76 0.85 0.88 0.87 0.79 0.65 0.55 0.54 0.57 0.62 0.65 0.63 0.55 0.46 0.42 0.40 0.35 0.36 0.42", "LAK, whole hole": "0.00 0.00 0.00 0.00 0.01 0.02 0.06 0.10 0.15 0.24 0.46 0.77 1.02 1.06 1.00 0.92 0.83 0.69 0.64 0.60 0.57 0.58 0.62 0.66 0.67 0.64 0.61 0.52 0.44 0.41 0.43 0.47 0.52 0.51 0.45 0.38 0.32 0.31 0.31 0.30 0.34"}, "peaks_in_eV_(and_Mb)": {"r²SCAN, whole hole": "534.4 (1.11), 539.9 (0.71), 544.2 (0.53)", "r²SCAN, half a hole": "535.6 (1.10), 539.9 (0.88), 544.0 (0.65)", "LAK, whole hole": "534.3 (1.07), 539.8 (0.67), 544.2 (0.52)"}, "edge_eV": {"r²SCAN, whole hole": 532.59, "r²SCAN, half a hole": 532.52, "LAK, whole hole": 532.53}, "mean_energy_eV": {"r²SCAN, whole hole": 538.89, "r²SCAN, half a hole": 539.19, "LAK, whole hole": 538.85}}, "absorption_with_the_defect": {"cross-section_in_Mb_at_every_0.5_eV_from_528_eV": {"r²SCAN, whole hole": "0.00 0.00 0.00 0.00 0.00 0.00 0.00 0.00 0.02 0.05 0.10 0.21 0.40 0.69 1.02 1.17 1.18 1.13 1.04 1.01 0.89 0.77 0.73 0.75 0.82 0.82 0.69 0.56 0.54 0.57 0.52 0.46 0.46 0.46 0.46 0.47 0.48 0.50 0.49 0.43 0.42", "r²SCAN, half a hole": "0.00 0.00 0.00 0.00 0.00 0.00 0.00 0.01 0.03 0.05 0.08 0.12 0.18 0.31 0.46 0.62 0.90 1.10 1.19 1.26 1.16 0.99 0.88 0.88 0.98 1.03 0.91 0.79 0.77 0.73 0.66 0.62 0.58 0.57 0.57 0.57 0.57 0.57 0.54 0.52 0.55", "LAK, whole hole": "0.00 0.00 0.00 0.00 0.00 0.00 0.00 0.00 0.02 0.05 0.12 0.24 0.48 0.79 1.03 1.10 1.09 1.08 1.00 0.96 0.87 0.75 0.70 0.70 0.77 0.80 0.69 0.57 0.52 0.53 0.51 0.45 0.45 0.46 0.46 0.47 0.48 0.49 0.48 0.43 0.41"}, "peaks_in_eV_(and_Mb)": {"r²SCAN, whole hole": "535.7 (1.18), 540.2 (0.84), 542.5 (0.57), 546.6 (0.51)", "r²SCAN, half a hole": "537.5 (1.26), 540.4 (1.03)", "LAK, whole hole": "535.4 (1.10), 540.3 (0.80), 546.6 (0.50)"}, "edge_eV": {"r²SCAN, whole hole": 533.64, "r²SCAN, half a hole": 534.31, "LAK, whole hole": 533.52}, "mean_energy_eV": {"r²SCAN, whole hole": 539.68, "r²SCAN, half a hole": 540.42, "LAK, whole hole": 539.64}}, "change_from_the_perfect_film_eV": {"edge": {"r²SCAN, whole hole": 1.05, "r²SCAN, half a hole": 1.79, "LAK, whole hole": 0.99}, "mean energy": {"r²SCAN, whole hole": 0.79, "r²SCAN, half a hole": 1.23, "LAK, whole hole": 0.79}}, "run_times": ["r²SCAN ground state, with core levels and field gradients, in VASP, 2 runs (161 to 162 atoms): 564 to 573 s each on 16 vCPUs (AMD EPYC).", "r²SCAN single point with a core hole, and its absorption at that density, in VASP, 2 runs (161 to 162 atoms): 1,828 to 3,057 s each on 16 vCPUs (AMD EPYC).", "r²SCAN single point with half a core hole, and its absorption at that density, in VASP, 2 runs (161 to 162 atoms): 2,732 to 2,753 s each on 16 vCPUs (AMD EPYC, Intel Xeon).", "LAK single point with a core hole, and its absorption at that density, in VASP, 2 runs (161 to 162 atoms): 1,842 to 2,044 s each on 16 vCPUs (Intel Xeon).", "LAK ground state, with core levels and field gradients, in VASP, 2 runs (161 to 162 atoms): 592 to 766 s each on 16 vCPUs (AMD EPYC, Intel Xeon)."]}